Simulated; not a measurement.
{"formula": "In2Si2O7", "space_group": "C2/m", "property": "barrier to an ion's migration", "of": {"ion": "In", "charge": 3, "mechanism": "vacancy", "path": "the easiest that leads in all three directions"}, "method": {"name": "r²SCAN in a supercell, on paths from nudged elastic bands in the learned potential PET-MAD", "program": "The DFT code, with UPET 0.3.1 and ASE 3.30 for the paths"}, "notes": ["The barrier is the least energy, above the lowest form of one isolated vacancy, at which the hops that were found join into one network in three directions. The energy to make the vacancy, its binding to other defects, and zero-point motion are left out.", "The supercell has 55 atoms and repeats every 8.6 Å, with the crystal's lattice held. The vacancy is made by removing In³⁺, against a uniform background charge, so no polaron goes with it. A real vacancy may take a lower charge than that.", "The potential's own values come from structures that the learned potential PET-MAD relaxed and DFT didn't. The potential was trained on r²SCAN, and has no notion of charge.", "Within one search, any second potential only recalculates the energies, with no atom moved, and its figures aren't given here.", "Fixed settings of the search for hops, unless a run says otherwise: BFGS relaxes the defect's forms to 0.015 eV/Å or for 150 steps, whichever comes first. A band starts with 5 to 9 images between its ends, and has springs of 1 eV/Å² and the improved tangent. FIRE moves it to 0.3 eV/Å or for 25 steps, and then, with its top image climbing and looser limits for the others, to 0.04 eV/Å or for 80 steps. A band that passes a resting place is split there. A top image that hasn't settled is then moved on its own, by BFGS. A hop is given up if its ends relax to other places, if over 0.12 eV/Å is left on its top image, or if an atom jumps over 2.2 Å between images. In a larger cell BFGS relaxes each form and saddle to 0.01 eV/Å or for 110 steps, with a saddle kept from moving along its band. Any band still running 120 minutes into the search is stopped, and so is any relaxation at 180 minutes.", "Fixed settings of DFT's correction of a hop: it takes up to 10 quasi-Newton steps, which start from the potential's force constants and move no atom over 0.2 Å. They end once the next is predicted to change the energy by under 0.02 eV, or 0.06 after the last that is allowed, and that change is added. A saddle whose first forces reach 0.15 eV/Å (rms) is also tested by a step off it, if any step is left.", "The remaining notes are on the crystal's structure and ground state.", "The gap in r²SCAN is typically 20 to 30% too narrow, by our tests."], "caution": "Some of these results are doubtful; see the notes after them.", "structure": {"cell": {"a": 6.65, "b": 8.634, "c": 4.711, "beta": 102.82}, "sites": [["In", "4g", 0, 0.3078, 0], ["Si", "4i", 0.2201, 0, 0.4101], ["O", "2c", 0, 0, 0.5], ["O", "4i", 0.3897, 0, 0.7171], ["O", "8j", 0.2348, 0.1557, 0.2186]], "relaxed_in": "r²SCAN", "starting_structure": "a measured one from the Crystallography Open Database"}, "values": {"barrier_in_all_three_directions_eV": 2.88, "hops_calculated_in_DFT": [{"between": "two In sites", "length_Å": 3.47, "direction": "in the ab plane", "saddle_above_the_lowest_form_eV": 2.03}, {"between": "two In sites", "length_Å": 4.71, "direction": "along c", "saddle_above_the_lowest_form_eV": 2.19}, {"between": "two In sites", "length_Å": 3.32, "direction": "along b", "saddle_above_the_lowest_form_eV": 2.88}], "energy_above_the_lowest_form_eV": {"the plain vacancy": 0.0, "the form that turned up along a path": 0.02}, "neighbours_of_the_moving_ion": {"at_the_limiting_saddle": "4 O at 1.91 to 2.21 Å, 1 more O at 2.67 Å and 2 Si at 2.72 to 2.90 Å", "nearest_other_atom_there": "O at 2.96 Å", "nearest_O_there_had_they_not_moved": "1.38 to 2.21 Å", "nearest_O_when_it_is_on_its_lattice_site": "6 at 2.12 to 2.25 Å"}, "by_the_learned_potential_alone": {"barrier_in_all_three_directions_without_size_correction_eV": null, "energies_along_the_limiting_hop_without_size_correction_eV": [0.79, 1.76, 3.42, 3.0, 2.0, 1.13, 0.8], "limiting_hop_bows_by_Å": 0.8}}, "ground_state": {"method": "r²SCAN", "program": "dft", "energy_above_hull_meV_per_atom": 0, "magnetic_order": "none"}, "notes_on_the_results": {"notes": ["As the potential relaxes it in this supercell, without DFT, the vacancy can rest in several forms. The lowest turned up only along one of the paths, and is on a single site. Another, which is 0.79 eV higher, is on a single site too, with the atoms round it relaxed differently.", "The barrier isn't corrected for the strain between the defect and its periodic copies, which is often worth 0.1 eV. The potential's correction, from a cell of 275 atoms (15.8 Å), wasn't applied, since the potential is too far from r²SCAN here. By a sum over point charges, the charge's interaction with its copies makes the barrier too high by about 2.9 eV divided by the static permittivity, which wasn't calculated.", "On the potential's vacancy and saddle, r²SCAN found forces of 1.00 eV/Å (rms). Relaxing them in r²SCAN moved atoms by up to 0.31 Å. That took 4 steps for the vacancy and 5 steps for the saddle.", "The easiest path, which crosses the crystal along a, takes 2.03 eV, by a calculation that rests partly on structures which only the potential relaxed.", "The potential's own barrier has no value, since the vacancy's forms shift against each other by 1.55 eV between supercells of 55 and 275 atoms. Taken as they stand, its energies give 3.42 eV in this supercell. The potential's own barrier is rough, as any over 3 eV is, since a potential learns few cells that are so squeezed.", "The search follows a limited number of forms and hops, and can miss a lower path. Of 7 candidate hops, 4 were followed to a saddle."]}, "run_times": {"this_property": ["The learned potential PET-MAD, relaxations and nudged elastic bands for a vacancy's hops (54 atoms, at least 4 paths, minima and saddles relaxed again with 274 atoms): 4.8 min on 16 vCPUs (Intel Xeon).", "The learned potential PET-MAD, finite-difference Hessian to precondition DFT's steps, 5 runs (54 atoms): 41 to 44 s each on 4 vCPUs (AMD EPYC), summing to 3.6 min.", "r²SCAN single point, 38 runs (54 atoms, 1 k-point, charged cell): 6 to 13 s each on 4 vCPUs (AMD EPYC), summing to 6.3 min.", "Together these used 1.9 vCPU-hours."]}}